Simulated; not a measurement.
{"formula": "Sr(OH)Cl", "space_group": "P6_3mc", "property": "Seebeck coefficient against doping and temperature", "of": {"carriers": "electrons"}, "method": {"name": "Boltzmann equation at a constant relaxation time, on r²SCAN's bands with spin–orbit coupling", "program": "The DFT code and BoltzTraP2 26.3.1", "known_error": "In our only tests with gaps over 1 eV in r²SCAN, on three oxides and TiCoSb, whose gaps reach 2.2 eV, it fell short of all 14 measured coefficients, typically by a third. Our checks add no k-points between the lines that a note describes, so a value can occasionally be off by several times what they show, above all where many bands cross near an edge, as in a supercell."}, "notes": ["Each mass is that of one parabolic band with as many electrons and the same conductivity or Seebeck coefficient.", "The values without an axis are for grains of all orientations side by side.", "While one sign of carrier conducts, the coefficient depends on how the relaxation time changes with energy, and not on its length. The second set of values has scattering in proportion to the density of states, which in doped crystals missed measurements by more, nearly always falling short, and sometimes had the wrong sign.", "The highest power factor is sought among the dopings of 10¹⁷ to 10²¹ per cm³ that give the coefficient the carriers' own sign, and leave the Fermi level within 0.5 eV of the gap.", "Doping only moves the Fermi level in the static crystal's bands, which is crude at 10²¹ per cm³. Phonon drag and polarons are left out, and whether the crystal can be so doped or so heated isn't calculated.", "The remaining notes are on the crystal's structure and ground state.", "The gap in r²SCAN is typically 20 to 30% too narrow, by our tests."], "caution": "Some of these results are doubtful; see the notes after them.", "values": {"net_doping_per_cm3": [1e+18, 1e+19, 1e+20, 1e+21], "seebeck_coefficient_microvolt_per_K": {"300 K": [-383, -194, -58, null], "600 K": [-472, -278, -109, null], "900 K": [-526, -329, -149, null]}, "seebeck_coefficient_with_scattering_by_density_of_states_microvolt_per_K": {"300 K": [-338, -154, -36, null], "600 K": [-426, -232, -74, null], "900 K": [-476, -281, -106, null]}, "seebeck_coefficient_by_axis_microvolt_per_K": {"a": {"300 K": [-383, -194, -59, null], "600 K": [-472, -278, -109, null], "900 K": [-526, -330, -149, null]}, "c": {"300 K": [-382, -194, -58, null], "600 K": [-472, -278, -109, null], "900 K": [-526, -329, -149, null]}}, "conductivity_over_relaxation_time_1e18_per_ohm_m_s": {"300 K": [0.066, 0.65, 6.2, null], "600 K": [0.064, 0.64, 6.1, null], "900 K": [0.062, 0.62, 6.0, null]}, "conductivity_over_relaxation_time_by_axis_1e18_per_ohm_m_s": {"a": {"300 K": [0.066, 0.66, 6.3, null], "600 K": [0.065, 0.64, 6.2, null], "900 K": [0.063, 0.63, 6.0, null]}, "c": {"300 K": [0.064, 0.64, 6.1, null], "600 K": [0.063, 0.62, 6.0, null], "900 K": [0.061, 0.61, 5.8, null]}}, "fermi_level_above_the_conduction_band_bottom_eV": {"300 K": [-0.05, 0.02, 0.18, null], "600 K": [-0.15, -0.03, 0.17, null], "900 K": [-0.28, -0.09, 0.14, null]}, "conductivity_mass_in_electron_masses": {"300 K": [0.43, 0.43, 0.45, null], "600 K": [0.44, 0.44, 0.46, null], "900 K": [0.45, 0.46, 0.47, null]}, "seebeck_mass_in_electron_masses": {"300 K": [0.42, 0.42, 0.43, null], "600 K": [0.42, 0.43, 0.43, null], "900 K": [0.43, 0.43, 0.43, null]}, "highest_power_factor_over_relaxation_time_1e10_W_per_m_K2_s": {"300 K": 2.7, "600 K": 7.4, "900 K": 13}, "doping_at_that_power_factor_per_cm3": {"300 K": 2e+19, "600 K": 7e+19, "900 K": 1e+20}, "seebeck_coefficient_at_that_power_factor_microvolt_per_K": {"300 K": -131, "600 K": -133, "900 K": -136}, "gap_of_these_bands_eV": 5.69}, "structure": {"cell": {"a": 4.152, "c": 9.944}, "sites": [["Sr", "2b", "1/3", "2/3", 0], ["O", "2a", 0, 0, 0.066], ["H", "2a", 0, 0, 0.1631], ["Cl", "2b", "1/3", "2/3", 0.3124]], "relaxed_in": "r²SCAN", "starting_structure": "a calculated one from the Materials Project"}, "ground_state": {"method": "r²SCAN", "program": "dft", "energy_above_hull_meV_per_atom": 0, "magnetic_order": "none"}, "notes_on_the_results": {"notes": ["The bands have a gap of 5.69 eV, against a gap of 5.71 eV without spin–orbit coupling.", "Within 0.3 eV of their bottom, the conduction bands have minima at Γ (one valley).", "The sums count the calculated bands' states within 1.2 eV of the band edges, with BoltzTraP2's limit on the Fermi function's argument (fd._FD_XMAX) set to 60. For the second set, our script finds the mean squared velocity at each energy in bins of 0.005 meV, on up to eight randomly shifted k-meshes.", "BoltzTraP2 interpolated the bands from 207 k-points that symmetry leaves distinct, and misses further points near the edges by about 1 meV. The crystal's lattice planes lie up to 9.9 Å apart, so each k-point near a band edge was put on a line of 16 across the zone, at right angles to those planes. As a check, the sums were repeated with lines of half as many, and with a Fourier series that is smoother from one line to the next, each time with other random shifts. That changes the given tables of Seebeck coefficients and conductivities by 2% or less, with a coefficient's size taken as at least 86 μV/K and at most 500.", "A null Seebeck coefficient at one doping is where the Fermi level would lie over 0.5 eV beyond the gap, which wasn't calculated."]}, "run_times": {"this_property": ["r²SCAN+SOC single point with band energies, 2 runs (8 atoms, 108 k-points): 10 s (bands at 36 k-points) and 24 s (bands at 67 k-points) on 16 vCPUs (Intel Xeon).", "r²SCAN+SOC single point with band energies (8 atoms, 108 k-points, bands at 3 k-points): 19 s on 4 vCPUs (Intel Xeon).", "r²SCAN+SOC single point with band energies (8 atoms, 108 k-points, bands at 139 k-points): 50 s on 4 vCPUs (Intel Xeon).", "BoltzTraP2, band interpolation and Boltzmann transport, 3 runs (8 atoms, 24 bands): from 32 s (207 irreducible k-points) to 35 s (123 irreducible k-points) on 4 vCPUs (AMD EPYC), summing to 1.7 min.", "BoltzTraP2, band interpolation and search for valleys (8 atoms, 24 bands, 74 irreducible k-points): 3 s on 4 vCPUs (AMD EPYC).", "Together these used 21 vCPU-minutes."]}}